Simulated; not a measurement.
{"series": "decomposition of an adsorbed fragment, as the crystal changes (reaction: CH₃* → CH₂* + H*; face: (10-10); cover of the other sites: none; site: two bonded surface atoms; other atom's group: H)", "what_changes": "the crystal", "about": "These values are gathered from the members' own records, and the series may have further members that aren't given here. A pair of members is compared in the methods that have both. The methods disagree on it if two put it in opposite orders, each by more than any stated margin, and it's otherwise too close to tell if one is within that margin. Signs are counted likewise. A percentage is null where the mean size is within the margin. Agreement between methods doesn't show that they're right.", "quantities": [{"quantity": "the barrier from the lowest earlier minimum on the surface to the saddle, in eV", "methods_and_checks": ["Plane-wave PAW DFT on slabs in the DFT code, with no zero-point terms. A learned potential proposed the structures, r²SCAN+rVV10 converged them, and any other method is a single point on those. This sort of step missed our check against measurements. Against a barrier that we estimated from the measured lifetime of SiH₃ on Si(001) and an assumed prefactor, with zero-point terms added and the lowest of our mechanisms, r²SCAN+rVV10 was 0.34 eV too low (36% of its size). On the same structures the error was 0.34 eV (37%) in HSE06-D3(BJ), 0.53 eV (56%) in rev-vdW-DF2, 0.40 eV (43%) in RPBE. RPBE has no dispersion term, so can put a state that dispersion binds, as it does a large adsorbed molecule, far too high. The methods' agreement is therefore also counted without it."], "members": [{"member": "GaN, at two bonded surface atoms (Ga–CH₃ and N–H)", "r²SCAN+rVV10": 2.32, "HSE06-D3(BJ)": 2.38, "rev-vdW-DF2": 2.24, "RPBE": 2.35, "ωB97M-V": 2.52}, {"member": "InN, at two bonded surface atoms (In–CH₃ and N–H)", "note": "Its own record lists a doubt.", "r²SCAN+rVV10": 1.27, "HSE06-D3(BJ)": 1.4, "rev-vdW-DF2": 1.18, "RPBE": 1.32}], "agreement": {"margin": 0.03, "all methods but RPBE": {"on_each_member's_sign": {"agree": 2, "disagree": 0}, "on_each_pair's_order": {"agree": 1, "disagree": 0}}, "all methods": {"on_each_member's_sign": {"agree": 2, "disagree": 0}, "on_each_pair's_order": {"agree": 1, "disagree": 0}}, "HSE06-D3(BJ) against r²SCAN+rVV10": {"on_each_member's_sign": {"agree": 2, "disagree": 0}, "on_each_pair's_order": {"agree": 1, "disagree": 0}, "mean_difference": 0.095, "mean_absolute_difference_as_percent_of_the_mean_size": 5.3, "mean_absolute_difference_in_changes_between_members_as_percent_of_their_mean_size": 6.7}, "rev-vdW-DF2 against r²SCAN+rVV10": {"on_each_member's_sign": {"agree": 2, "disagree": 0}, "on_each_pair's_order": {"agree": 1, "disagree": 0}, "mean_difference": -0.085, "mean_absolute_difference_as_percent_of_the_mean_size": 4.7, "mean_absolute_difference_in_changes_between_members_as_percent_of_their_mean_size": 1.0}, "RPBE against r²SCAN+rVV10": {"on_each_member's_sign": {"agree": 2, "disagree": 0}, "on_each_pair's_order": {"agree": 1, "disagree": 0}, "mean_difference": 0.04, "mean_absolute_difference_as_percent_of_the_mean_size": 2.2, "mean_absolute_difference_in_changes_between_members_as_percent_of_their_mean_size": 1.9}}}, {"quantity": "the largest rise on the whole way from the reactants to the products, any desorption included, in eV", "methods_and_checks": ["Plane-wave PAW DFT on slabs in the DFT code, with no zero-point terms. A learned potential proposed the structures, r²SCAN+rVV10 converged them, and any other method is a single point on those. This sort of step missed our check against measurements. Against a barrier that we estimated from the measured lifetime of SiH₃ on Si(001) and an assumed prefactor, with zero-point terms added and the lowest of our mechanisms, r²SCAN+rVV10 was 0.34 eV too low (36% of its size). On the same structures the error was 0.34 eV (37%) in HSE06-D3(BJ), 0.53 eV (56%) in rev-vdW-DF2, 0.40 eV (43%) in RPBE. RPBE has no dispersion term, so can put a state that dispersion binds, as it does a large adsorbed molecule, far too high. The methods' agreement is therefore also counted without it."], "members": [{"member": "GaN, at two bonded surface atoms (Ga–CH₃ and N–H)", "r²SCAN+rVV10": 2.32, "HSE06-D3(BJ)": 2.38, "rev-vdW-DF2": 2.24, "RPBE": 2.35, "ωB97M-V": 2.52}, {"member": "InN, at two bonded surface atoms (In–CH₃ and N–H)", "note": "Its own record lists a doubt.", "r²SCAN+rVV10": 1.27, "HSE06-D3(BJ)": 1.4, "rev-vdW-DF2": 1.18, "RPBE": 1.32}], "agreement": {"margin": 0.03, "all methods but RPBE": {"on_each_member's_sign": {"agree": 2, "disagree": 0}, "on_each_pair's_order": {"agree": 1, "disagree": 0}}, "all methods": {"on_each_member's_sign": {"agree": 2, "disagree": 0}, "on_each_pair's_order": {"agree": 1, "disagree": 0}}, "HSE06-D3(BJ) against r²SCAN+rVV10": {"on_each_member's_sign": {"agree": 2, "disagree": 0}, "on_each_pair's_order": {"agree": 1, "disagree": 0}, "mean_difference": 0.095, "mean_absolute_difference_as_percent_of_the_mean_size": 5.3, "mean_absolute_difference_in_changes_between_members_as_percent_of_their_mean_size": 6.7}, "rev-vdW-DF2 against r²SCAN+rVV10": {"on_each_member's_sign": {"agree": 2, "disagree": 0}, "on_each_pair's_order": {"agree": 1, "disagree": 0}, "mean_difference": -0.085, "mean_absolute_difference_as_percent_of_the_mean_size": 4.7, "mean_absolute_difference_in_changes_between_members_as_percent_of_their_mean_size": 1.0}, "RPBE against r²SCAN+rVV10": {"on_each_member's_sign": {"agree": 2, "disagree": 0}, "on_each_pair's_order": {"agree": 1, "disagree": 0}, "mean_difference": 0.04, "mean_absolute_difference_as_percent_of_the_mean_size": 2.2, "mean_absolute_difference_in_changes_between_members_as_percent_of_their_mean_size": 1.9}}}, {"quantity": "the reaction energy, in eV", "methods_and_checks": ["Plane-wave PAW DFT on slabs in the DFT code, with no zero-point terms. A learned potential proposed the structures, r²SCAN+rVV10 converged them, and any other method is a single point on those. This sort of step missed our check against measurements. Against a barrier that we estimated from the measured lifetime of SiH₃ on Si(001) and an assumed prefactor, with zero-point terms added and the lowest of our mechanisms, r²SCAN+rVV10 was 0.34 eV too low (36% of its size). On the same structures the error was 0.34 eV (37%) in HSE06-D3(BJ), 0.53 eV (56%) in rev-vdW-DF2, 0.40 eV (43%) in RPBE. RPBE has no dispersion term, so can put a state that dispersion binds, as it does a large adsorbed molecule, far too high. The methods' agreement is therefore also counted without it."], "members": [{"member": "GaN, at two bonded surface atoms (Ga–CH₃ and N–H)", "r²SCAN+rVV10": 0.16, "HSE06-D3(BJ)": 0.17, "rev-vdW-DF2": 0.1, "RPBE": 0.18, "ωB97M-V": 0.17}, {"member": "InN, at two bonded surface atoms (In–CH₃ and N–H)", "note": "Its own record lists a doubt.", "r²SCAN+rVV10": -0.75, "HSE06-D3(BJ)": -0.66, "rev-vdW-DF2": -0.98, "RPBE": -0.74}], "agreement": {"margin": 0.03, "all methods but RPBE": {"on_each_member's_sign": {"agree": 2, "disagree": 0}, "on_each_pair's_order": {"agree": 1, "disagree": 0}}, "all methods": {"on_each_member's_sign": {"agree": 2, "disagree": 0}, "on_each_pair's_order": {"agree": 1, "disagree": 0}}, "HSE06-D3(BJ) against r²SCAN+rVV10": {"on_each_member's_sign": {"agree": 2, "disagree": 0}, "on_each_pair's_order": {"agree": 1, "disagree": 0}, "mean_difference": 0.05, "mean_absolute_difference_as_percent_of_the_mean_size": 11.0, "mean_absolute_difference_in_changes_between_members_as_percent_of_their_mean_size": 8.8}, "rev-vdW-DF2 against r²SCAN+rVV10": {"on_each_member's_sign": {"agree": 2, "disagree": 0}, "on_each_pair's_order": {"agree": 1, "disagree": 0}, "mean_difference": -0.145, "mean_absolute_difference_as_percent_of_the_mean_size": 31.9, "mean_absolute_difference_in_changes_between_members_as_percent_of_their_mean_size": 18.7}, "RPBE against r²SCAN+rVV10": {"on_each_member's_sign": {"agree": 2, "disagree": 0}, "on_each_pair's_order": {"agree": 1, "disagree": 0}, "mean_difference": 0.015, "mean_absolute_difference_as_percent_of_the_mean_size": 3.3, "mean_absolute_difference_in_changes_between_members_as_percent_of_their_mean_size": 1.1}}}]}